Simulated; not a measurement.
{"series": "on several surfaces: H₂S replaces a surface NH₂ with SH, releasing NH₃", "what_changes": "the surface", "about": "These values are gathered from the members' own records, and the series may have further members that aren't given here. A pair of members is compared in the methods that have both. The methods disagree on it if two put it in opposite orders, each by more than any stated margin, and it's otherwise too close to tell if one is within that margin. Signs are counted likewise. A percentage is null where the mean size is within the margin. Agreement between methods doesn't show that they're right.", "quantities": [{"quantity": "the barrier from the lowest earlier minimum on the surface to the saddle, in eV", "methods_and_checks": [{"for": ["AlN(10-10), with one NH₂ on each top Al and one H on each top N", "amorphous Si₂N₂O with 1.7 NH₂, 3.4 OH and 3.4 NH per nm²", "amorphous Si₃N₄ with 4.3 NH₂ and 4.3 NH per nm²"], "about": "Plane-wave PAW DFT on slabs in VASP 6.6.1, with no zero-point terms. A learned potential proposed the structures, r²SCAN+rVV10 converged them, and any other method is a single point on those. This sort of step hasn't been checked against measurements. Where 17 of our saddles' energies from the gas were set against experiments, mostly for small molecules on silicon and metals, r²SCAN+rVV10 was off by 0.38 eV on average (70% of their mean size), and too low in 16. On the same structures the error was 0.30 eV (55%) in rev-vdW-DF2, 0.28 eV (51%) in RPBE. These checks, and any counts of repeated searches, are from calculations in our DFT code, another code. On our DFT code's structures for 81 cases, VASP's barriers and energies differed from that code's by a mean 0.016 eV in r²SCAN+rVV10 (1.4% of their mean size), by 0.009 eV or less in HSE06-D3(BJ) and RPBE (under 1%), and by 0.031 eV in rev-vdW-DF2 (3%). In the 38 quickest of 64 cases that were repeated whole, r²SCAN+rVV10's values differed by a median 0.013 eV (1%). But three of those searches ended with another path or site, and had values up to fourfold, or 1.5 eV, apart. RPBE has no dispersion term, so can put a state that dispersion binds, as it does a large adsorbed molecule, far too high. The methods' agreement is therefore also counted without it."}, {"for": ["α-cristobalite SiO₂(101) with 4.9 NH₂ per nm²"], "about": "Plane-wave PAW DFT on slabs in VASP 6.6.1, with no zero-point terms. A learned potential proposed the structures, r²SCAN+rVV10 converged them, and any other method is a single point on those. This sort of step hasn't been checked against measurements. Where 17 of our saddles' energies from the gas were set against experiments, mostly for small molecules on silicon and metals, r²SCAN+rVV10 was off by 0.38 eV on average (70% of their mean size), and too low in 16. On the same structures the error was 0.30 eV (55%) in rev-vdW-DF2, 0.28 eV (51%) in RPBE. These checks, and any counts of repeated searches, are from calculations in our DFT code, another code. On our DFT code's structures for 81 cases, VASP's barriers and energies differed from that code's by a mean 0.016 eV in r²SCAN+rVV10 (1.4% of their mean size), by 0.009 eV or less in HSE06-D3(BJ) and RPBE (under 1%), and by 0.031 eV in rev-vdW-DF2 (3%). In the 38 quickest of 64 cases that were repeated whole, r²SCAN+rVV10's values differed by a median 0.013 eV (1%). But three of those searches ended with another path or site, and had values up to fourfold, or 1.5 eV, apart. RPBE has no dispersion term, so can put a state that dispersion binds, as it does a large adsorbed molecule, far too high. The methods' agreement is therefore also counted without it. A value “on a cluster” is a hybrid's on the slab, corrected to the named method on a cluster that is cut from it, and so isn't independent of that hybrid's."}], "members": [{"member": "AlN(10-10), with one NH₂ on each top Al and one H on each top N", "note": "Its own record lists a doubt. Its barrier is out of a deeper well, in which a bond has already changed.", "r²SCAN+rVV10": 1.12, "HSE06-D3(BJ)": 1.1, "rev-vdW-DF2": 1.09, "RPBE": 1.26}, {"member": "amorphous Si₂N₂O with 1.7 NH₂, 3.4 OH and 3.4 NH per nm²", "note": "Its own record lists a doubt. It lies at whichever site of one amorphous patch its own search chose, so a difference from another member can be that of their sites.", "r²SCAN+rVV10": 0.47, "HSE06-D3(BJ)": 0.51, "rev-vdW-DF2": 0.47, "RPBE": 0.73}, {"member": "amorphous Si₃N₄ with 4.3 NH₂ and 4.3 NH per nm²", "note": "Its own record lists a doubt. It lies at whichever site of one amorphous patch its own search chose, so a difference from another member can be that of their sites.", "r²SCAN+rVV10": 0.97, "HSE06-D3(BJ)": 0.95, "rev-vdW-DF2": 0.86, "RPBE": 0.99}, {"member": "α-cristobalite SiO₂(101) with 4.9 NH₂ per nm²", "note": "Its own record lists a doubt.", "r²SCAN+rVV10": 0.82, "CCSD(T) on a cluster": 1.01, "HSE06-D3(BJ)": 0.82, "rev-vdW-DF2": 0.79, "RPBE": 0.95, "ωB97M-V on a cluster": 0.92}], "agreement": {"margin": 0.03, "all methods but RPBE and CCSD(T) on a cluster and ωB97M-V on a cluster": {"on_each_member's_sign": {"agree": 4, "disagree": 0}, "on_each_pair's_order": {"agree": 6, "disagree": 0}}, "all methods": {"on_each_member's_sign": {"agree": 4, "disagree": 0}, "on_each_pair's_order": {"agree": 6, "disagree": 0}}, "HSE06-D3(BJ) against r²SCAN+rVV10": {"on_each_member's_sign": {"agree": 4, "disagree": 0}, "on_each_pair's_order": {"agree": 6, "disagree": 0}, "mean_difference": 0.0, "mean_absolute_difference_as_percent_of_the_mean_size": 2.4, "mean_absolute_difference_in_changes_between_members_as_percent_of_their_mean_size": 9.5}, "rev-vdW-DF2 against r²SCAN+rVV10": {"on_each_member's_sign": {"agree": 4, "disagree": 0}, "on_each_pair's_order": {"agree": 6, "disagree": 0}, "mean_difference": -0.0425, "mean_absolute_difference_as_percent_of_the_mean_size": 5.0, "mean_absolute_difference_in_changes_between_members_as_percent_of_their_mean_size": 15.7}, "RPBE against r²SCAN+rVV10": {"on_each_member's_sign": {"agree": 4, "disagree": 0}, "on_each_pair's_order": {"agree": 6, "disagree": 0}, "mean_difference": 0.137, "mean_absolute_difference_as_percent_of_the_mean_size": 16.3, "mean_absolute_difference_in_changes_between_members_as_percent_of_their_mean_size": 34.8}}}, {"quantity": "the largest rise on the whole way from the reactants to the products, any desorption included, in eV", "methods_and_checks": [{"for": ["AlN(10-10), with one NH₂ on each top Al and one H on each top N", "amorphous Si₂N₂O with 1.7 NH₂, 3.4 OH and 3.4 NH per nm²", "amorphous Si₃N₄ with 4.3 NH₂ and 4.3 NH per nm²"], "about": "Plane-wave PAW DFT on slabs in VASP 6.6.1, with no zero-point terms. A learned potential proposed the structures, r²SCAN+rVV10 converged them, and any other method is a single point on those. This sort of step hasn't been checked against measurements. Where 17 of our saddles' energies from the gas were set against experiments, mostly for small molecules on silicon and metals, r²SCAN+rVV10 was off by 0.38 eV on average (70% of their mean size), and too low in 16. On the same structures the error was 0.30 eV (55%) in rev-vdW-DF2, 0.28 eV (51%) in RPBE. These checks, and any counts of repeated searches, are from calculations in our DFT code, another code. On our DFT code's structures for 81 cases, VASP's barriers and energies differed from that code's by a mean 0.016 eV in r²SCAN+rVV10 (1.4% of their mean size), by 0.009 eV or less in HSE06-D3(BJ) and RPBE (under 1%), and by 0.031 eV in rev-vdW-DF2 (3%). In the 38 quickest of 64 cases that were repeated whole, r²SCAN+rVV10's values differed by a median 0.013 eV (1%). But three of those searches ended with another path or site, and had values up to fourfold, or 1.5 eV, apart. RPBE has no dispersion term, so can put a state that dispersion binds, as it does a large adsorbed molecule, far too high. The methods' agreement is therefore also counted without it."}, {"for": ["α-cristobalite SiO₂(101) with 4.9 NH₂ per nm²"], "about": "Plane-wave PAW DFT on slabs in VASP 6.6.1, with no zero-point terms. A learned potential proposed the structures, r²SCAN+rVV10 converged them, and any other method is a single point on those. This sort of step hasn't been checked against measurements. Where 17 of our saddles' energies from the gas were set against experiments, mostly for small molecules on silicon and metals, r²SCAN+rVV10 was off by 0.38 eV on average (70% of their mean size), and too low in 16. On the same structures the error was 0.30 eV (55%) in rev-vdW-DF2, 0.28 eV (51%) in RPBE. These checks, and any counts of repeated searches, are from calculations in our DFT code, another code. On our DFT code's structures for 81 cases, VASP's barriers and energies differed from that code's by a mean 0.016 eV in r²SCAN+rVV10 (1.4% of their mean size), by 0.009 eV or less in HSE06-D3(BJ) and RPBE (under 1%), and by 0.031 eV in rev-vdW-DF2 (3%). In the 38 quickest of 64 cases that were repeated whole, r²SCAN+rVV10's values differed by a median 0.013 eV (1%). But three of those searches ended with another path or site, and had values up to fourfold, or 1.5 eV, apart. RPBE has no dispersion term, so can put a state that dispersion binds, as it does a large adsorbed molecule, far too high. The methods' agreement is therefore also counted without it. A value “on a cluster” is a hybrid's on the slab, corrected to the named method on a cluster that is cut from it, and so isn't independent of that hybrid's."}], "members": [{"member": "AlN(10-10), with one NH₂ on each top Al and one H on each top N", "note": "Its own record lists a doubt. Its barrier is out of a deeper well, in which a bond has already changed.", "r²SCAN+rVV10": 1.12, "HSE06-D3(BJ)": 1.1, "rev-vdW-DF2": 1.09, "RPBE": 1.31}, {"member": "amorphous Si₂N₂O with 1.7 NH₂, 3.4 OH and 3.4 NH per nm²", "note": "Its own record lists a doubt. It lies at whichever site of one amorphous patch its own search chose, so a difference from another member can be that of their sites.", "r²SCAN+rVV10": 0.47, "HSE06-D3(BJ)": 0.51, "rev-vdW-DF2": 0.47, "RPBE": 0.73}, {"member": "amorphous Si₃N₄ with 4.3 NH₂ and 4.3 NH per nm²", "note": "Its own record lists a doubt. It lies at whichever site of one amorphous patch its own search chose, so a difference from another member can be that of their sites.", "r²SCAN+rVV10": 0.97, "HSE06-D3(BJ)": 0.95, "rev-vdW-DF2": 0.86, "RPBE": 0.99}, {"member": "α-cristobalite SiO₂(101) with 4.9 NH₂ per nm²", "note": "Its own record lists a doubt.", "r²SCAN+rVV10": 0.82, "CCSD(T) on a cluster": 1.01, "HSE06-D3(BJ)": 0.82, "rev-vdW-DF2": 0.79, "RPBE": 0.95, "ωB97M-V on a cluster": 0.92}], "agreement": {"margin": 0.03, "all methods but RPBE and CCSD(T) on a cluster and ωB97M-V on a cluster": {"on_each_member's_sign": {"agree": 4, "disagree": 0}, "on_each_pair's_order": {"agree": 6, "disagree": 0}}, "all methods": {"on_each_member's_sign": {"agree": 4, "disagree": 0}, "on_each_pair's_order": {"agree": 6, "disagree": 0}}, "HSE06-D3(BJ) against r²SCAN+rVV10": {"on_each_member's_sign": {"agree": 4, "disagree": 0}, "on_each_pair's_order": {"agree": 6, "disagree": 0}, "mean_difference": 0.0, "mean_absolute_difference_as_percent_of_the_mean_size": 2.4, "mean_absolute_difference_in_changes_between_members_as_percent_of_their_mean_size": 9.5}, "rev-vdW-DF2 against r²SCAN+rVV10": {"on_each_member's_sign": {"agree": 4, "disagree": 0}, "on_each_pair's_order": {"agree": 6, "disagree": 0}, "mean_difference": -0.0425, "mean_absolute_difference_as_percent_of_the_mean_size": 5.0, "mean_absolute_difference_in_changes_between_members_as_percent_of_their_mean_size": 15.7}, "RPBE against r²SCAN+rVV10": {"on_each_member's_sign": {"agree": 4, "disagree": 0}, "on_each_pair's_order": {"agree": 6, "disagree": 0}, "mean_difference": 0.15, "mean_absolute_difference_as_percent_of_the_mean_size": 17.8, "mean_absolute_difference_in_changes_between_members_as_percent_of_their_mean_size": 37.1}}}, {"quantity": "the saddle's energy from the gas, in eV", "methods_and_checks": [{"for": ["AlN(10-10), with one NH₂ on each top Al and one H on each top N", "amorphous Si₂N₂O with 1.7 NH₂, 3.4 OH and 3.4 NH per nm²", "amorphous Si₃N₄ with 4.3 NH₂ and 4.3 NH per nm²"], "about": "Plane-wave PAW DFT on slabs in VASP 6.6.1, with no zero-point terms. A learned potential proposed the structures, r²SCAN+rVV10 converged them, and any other method is a single point on those. This sort of step hasn't been checked against measurements. Where 17 of our saddles' energies from the gas were set against experiments, mostly for small molecules on silicon and metals, r²SCAN+rVV10 was off by 0.38 eV on average (70% of their mean size), and too low in 16. On the same structures the error was 0.30 eV (55%) in rev-vdW-DF2, 0.28 eV (51%) in RPBE. These checks, and any counts of repeated searches, are from calculations in our DFT code, another code. On our DFT code's structures for 81 cases, VASP's barriers and energies differed from that code's by a mean 0.016 eV in r²SCAN+rVV10 (1.4% of their mean size), by 0.009 eV or less in HSE06-D3(BJ) and RPBE (under 1%), and by 0.031 eV in rev-vdW-DF2 (3%). In the 38 quickest of 64 cases that were repeated whole, r²SCAN+rVV10's values differed by a median 0.013 eV (1%). But three of those searches ended with another path or site, and had values up to fourfold, or 1.5 eV, apart. RPBE has no dispersion term, so can put a state that dispersion binds, as it does a large adsorbed molecule, far too high. The methods' agreement is therefore also counted without it."}, {"for": ["α-cristobalite SiO₂(101) with 4.9 NH₂ per nm²"], "about": "Plane-wave PAW DFT on slabs in VASP 6.6.1, with no zero-point terms. A learned potential proposed the structures, r²SCAN+rVV10 converged them, and any other method is a single point on those. This sort of step hasn't been checked against measurements. Where 17 of our saddles' energies from the gas were set against experiments, mostly for small molecules on silicon and metals, r²SCAN+rVV10 was off by 0.38 eV on average (70% of their mean size), and too low in 16. On the same structures the error was 0.30 eV (55%) in rev-vdW-DF2, 0.28 eV (51%) in RPBE. These checks, and any counts of repeated searches, are from calculations in our DFT code, another code. On our DFT code's structures for 81 cases, VASP's barriers and energies differed from that code's by a mean 0.016 eV in r²SCAN+rVV10 (1.4% of their mean size), by 0.009 eV or less in HSE06-D3(BJ) and RPBE (under 1%), and by 0.031 eV in rev-vdW-DF2 (3%). In the 38 quickest of 64 cases that were repeated whole, r²SCAN+rVV10's values differed by a median 0.013 eV (1%). But three of those searches ended with another path or site, and had values up to fourfold, or 1.5 eV, apart. RPBE has no dispersion term, so can put a state that dispersion binds, as it does a large adsorbed molecule, far too high. The methods' agreement is therefore also counted without it. A value “on a cluster” is a hybrid's on the slab, corrected to the named method on a cluster that is cut from it, and so isn't independent of that hybrid's."}], "members": [{"member": "AlN(10-10), with one NH₂ on each top Al and one H on each top N", "note": "Its own record lists a doubt. Its barrier is out of a deeper well, in which a bond has already changed.", "r²SCAN+rVV10": 0.62, "HSE06-D3(BJ)": 0.5, "rev-vdW-DF2": 0.64, "RPBE": 1.31}, {"member": "amorphous Si₂N₂O with 1.7 NH₂, 3.4 OH and 3.4 NH per nm²", "note": "Its own record lists a doubt. It lies at whichever site of one amorphous patch its own search chose, so a difference from another member can be that of their sites.", "r²SCAN+rVV10": 0.05, "HSE06-D3(BJ)": 0.03, "rev-vdW-DF2": 0.06, "RPBE": 0.73}, {"member": "amorphous Si₃N₄ with 4.3 NH₂ and 4.3 NH per nm²", "note": "Its own record lists a doubt. It lies at whichever site of one amorphous patch its own search chose, so a difference from another member can be that of their sites.", "r²SCAN+rVV10": 0.43, "HSE06-D3(BJ)": 0.33, "rev-vdW-DF2": 0.35, "RPBE": 0.98}, {"member": "α-cristobalite SiO₂(101) with 4.9 NH₂ per nm²", "note": "Its own record lists a doubt.", "r²SCAN+rVV10": 0.36, "CCSD(T) on a cluster": 0.52, "HSE06-D3(BJ)": 0.33, "rev-vdW-DF2": 0.36, "RPBE": 0.91, "ωB97M-V on a cluster": 0.43}], "agreement": {"margin": 0.03, "all methods but RPBE and CCSD(T) on a cluster and ωB97M-V on a cluster": {"on_each_member's_sign": {"agree": 3, "disagree": 0, "too_close_to_tell": 1}, "on_each_pair's_order": {"agree": 5, "disagree": 0, "too_close_to_tell": 1}}, "all methods": {"on_each_member's_sign": {"agree": 3, "disagree": 0, "too_close_to_tell": 1}, "on_each_pair's_order": {"agree": 5, "disagree": 0, "too_close_to_tell": 1}}, "HSE06-D3(BJ) against r²SCAN+rVV10": {"on_each_member's_sign": {"agree": 3, "disagree": 0, "too_close_to_tell": 1}, "on_each_pair's_order": {"agree": 5, "disagree": 0, "too_close_to_tell": 1}, "mean_difference": -0.0675, "mean_absolute_difference_as_percent_of_the_mean_size": 18.5, "mean_absolute_difference_in_changes_between_members_as_percent_of_their_mean_size": 20.8}, "rev-vdW-DF2 against r²SCAN+rVV10": {"on_each_member's_sign": {"agree": 4, "disagree": 0}, "on_each_pair's_order": {"agree": 5, "disagree": 0, "too_close_to_tell": 1}, "mean_difference": -0.0125, "mean_absolute_difference_as_percent_of_the_mean_size": 7.5, "mean_absolute_difference_in_changes_between_members_as_percent_of_their_mean_size": 17.4}, "RPBE against r²SCAN+rVV10": {"on_each_member's_sign": {"agree": 4, "disagree": 0}, "on_each_pair's_order": {"agree": 6, "disagree": 0}, "mean_difference": 0.618, "mean_absolute_difference_as_percent_of_the_mean_size": 169.2, "mean_absolute_difference_in_changes_between_members_as_percent_of_their_mean_size": 30.9}}}, {"quantity": "the adsorption energy, in eV", "methods_and_checks": [{"for": ["AlN(10-10), with one NH₂ on each top Al and one H on each top N", "amorphous Si₂N₂O with 1.7 NH₂, 3.4 OH and 3.4 NH per nm²", "amorphous Si₃N₄ with 4.3 NH₂ and 4.3 NH per nm²"], "about": "Plane-wave PAW DFT on slabs in VASP 6.6.1, with no zero-point terms. A learned potential proposed the structures, r²SCAN+rVV10 converged them, and any other method is a single point on those. This sort of step hasn't been checked against measurements. Where 17 of our saddles' energies from the gas were set against experiments, mostly for small molecules on silicon and metals, r²SCAN+rVV10 was off by 0.38 eV on average (70% of their mean size), and too low in 16. On the same structures the error was 0.30 eV (55%) in rev-vdW-DF2, 0.28 eV (51%) in RPBE. These checks, and any counts of repeated searches, are from calculations in our DFT code, another code. On our DFT code's structures for 81 cases, VASP's barriers and energies differed from that code's by a mean 0.016 eV in r²SCAN+rVV10 (1.4% of their mean size), by 0.009 eV or less in HSE06-D3(BJ) and RPBE (under 1%), and by 0.031 eV in rev-vdW-DF2 (3%). In the 38 quickest of 64 cases that were repeated whole, r²SCAN+rVV10's values differed by a median 0.013 eV (1%). But three of those searches ended with another path or site, and had values up to fourfold, or 1.5 eV, apart. RPBE has no dispersion term, so can put a state that dispersion binds, as it does a large adsorbed molecule, far too high. The methods' agreement is therefore also counted without it."}, {"for": ["α-cristobalite SiO₂(101) with 4.9 NH₂ per nm²"], "about": "Plane-wave PAW DFT on slabs in VASP 6.6.1, with no zero-point terms. A learned potential proposed the structures, r²SCAN+rVV10 converged them, and any other method is a single point on those. This sort of step hasn't been checked against measurements. Where 17 of our saddles' energies from the gas were set against experiments, mostly for small molecules on silicon and metals, r²SCAN+rVV10 was off by 0.38 eV on average (70% of their mean size), and too low in 16. On the same structures the error was 0.30 eV (55%) in rev-vdW-DF2, 0.28 eV (51%) in RPBE. These checks, and any counts of repeated searches, are from calculations in our DFT code, another code. On our DFT code's structures for 81 cases, VASP's barriers and energies differed from that code's by a mean 0.016 eV in r²SCAN+rVV10 (1.4% of their mean size), by 0.009 eV or less in HSE06-D3(BJ) and RPBE (under 1%), and by 0.031 eV in rev-vdW-DF2 (3%). In the 38 quickest of 64 cases that were repeated whole, r²SCAN+rVV10's values differed by a median 0.013 eV (1%). But three of those searches ended with another path or site, and had values up to fourfold, or 1.5 eV, apart. RPBE has no dispersion term, so can put a state that dispersion binds, as it does a large adsorbed molecule, far too high. The methods' agreement is therefore also counted without it. A value “on a cluster” is a hybrid's on the slab, corrected to the named method on a cluster that is cut from it, and so isn't independent of that hybrid's."}], "members": [{"member": "AlN(10-10), with one NH₂ on each top Al and one H on each top N", "note": "Its own record lists a doubt. Its barrier is out of a deeper well, in which a bond has already changed.", "r²SCAN+rVV10": -0.37, "HSE06-D3(BJ)": -0.4, "rev-vdW-DF2": -0.33, "RPBE": 0.04}, {"member": "amorphous Si₂N₂O with 1.7 NH₂, 3.4 OH and 3.4 NH per nm²", "note": "Its own record lists a doubt. It lies at whichever site of one amorphous patch its own search chose, so a difference from another member can be that of their sites.", "r²SCAN+rVV10": -0.42, "HSE06-D3(BJ)": -0.47, "rev-vdW-DF2": -0.41, "RPBE": -0.01}, {"member": "amorphous Si₃N₄ with 4.3 NH₂ and 4.3 NH per nm²", "note": "Its own record lists a doubt. It lies at whichever site of one amorphous patch its own search chose, so a difference from another member can be that of their sites.", "r²SCAN+rVV10": -0.54, "HSE06-D3(BJ)": -0.61, "rev-vdW-DF2": -0.51, "RPBE": -0.01}, {"member": "α-cristobalite SiO₂(101) with 4.9 NH₂ per nm²", "note": "Its own record lists a doubt.", "r²SCAN+rVV10": -0.47, "CCSD(T) on a cluster": -0.49, "HSE06-D3(BJ)": -0.49, "rev-vdW-DF2": -0.43, "RPBE": -0.03, "ωB97M-V on a cluster": -0.49}], "agreement": {"margin": 0.03, "all methods but RPBE and CCSD(T) on a cluster and ωB97M-V on a cluster": {"on_each_member's_sign": {"agree": 4, "disagree": 0}, "on_each_pair's_order": {"agree": 5, "disagree": 0, "too_close_to_tell": 1}}, "all methods": {"on_each_member's_sign": {"agree": 0, "disagree": 1, "too_close_to_tell": 3}, "on_each_pair's_order": {"agree": 3, "disagree": 0, "too_close_to_tell": 3}}, "HSE06-D3(BJ) against r²SCAN+rVV10": {"on_each_member's_sign": {"agree": 4, "disagree": 0}, "on_each_pair's_order": {"agree": 5, "disagree": 0, "too_close_to_tell": 1}, "mean_difference": -0.0425, "mean_absolute_difference_as_percent_of_the_mean_size": 9.4, "mean_absolute_difference_in_changes_between_members_as_percent_of_their_mean_size": 30.4}, "rev-vdW-DF2 against r²SCAN+rVV10": {"on_each_member's_sign": {"agree": 4, "disagree": 0}, "on_each_pair's_order": {"agree": 5, "disagree": 0, "too_close_to_tell": 1}, "mean_difference": 0.03, "mean_absolute_difference_as_percent_of_the_mean_size": 6.7, "mean_absolute_difference_in_changes_between_members_as_percent_of_their_mean_size": 17.9}, "RPBE against r²SCAN+rVV10": {"on_each_member's_sign": {"agree": 0, "disagree": 1, "too_close_to_tell": 3}, "on_each_pair's_order": {"agree": 3, "disagree": 0, "too_close_to_tell": 3}, "mean_difference": 0.448, "mean_absolute_difference_as_percent_of_the_mean_size": 99.4, "mean_absolute_difference_in_changes_between_members_as_percent_of_their_mean_size": 69.6}}}, {"quantity": "the reaction energy, in eV", "methods_and_checks": [{"for": ["AlN(10-10), with one NH₂ on each top Al and one H on each top N", "amorphous Si₂N₂O with 1.7 NH₂, 3.4 OH and 3.4 NH per nm²", "amorphous Si₃N₄ with 4.3 NH₂ and 4.3 NH per nm²"], "about": "Plane-wave PAW DFT on slabs in VASP 6.6.1, with no zero-point terms. A learned potential proposed the structures, r²SCAN+rVV10 converged them, and any other method is a single point on those. This sort of step hasn't been checked against measurements. Where 17 of our saddles' energies from the gas were set against experiments, mostly for small molecules on silicon and metals, r²SCAN+rVV10 was off by 0.38 eV on average (70% of their mean size), and too low in 16. On the same structures the error was 0.30 eV (55%) in rev-vdW-DF2, 0.28 eV (51%) in RPBE. These checks, and any counts of repeated searches, are from calculations in our DFT code, another code. On our DFT code's structures for 81 cases, VASP's barriers and energies differed from that code's by a mean 0.016 eV in r²SCAN+rVV10 (1.4% of their mean size), by 0.009 eV or less in HSE06-D3(BJ) and RPBE (under 1%), and by 0.031 eV in rev-vdW-DF2 (3%). In the 38 quickest of 64 cases that were repeated whole, r²SCAN+rVV10's values differed by a median 0.013 eV (1%). But three of those searches ended with another path or site, and had values up to fourfold, or 1.5 eV, apart. RPBE has no dispersion term, so can put a state that dispersion binds, as it does a large adsorbed molecule, far too high. The methods' agreement is therefore also counted without it."}, {"for": ["α-cristobalite SiO₂(101) with 4.9 NH₂ per nm²"], "about": "Plane-wave PAW DFT on slabs in VASP 6.6.1, with no zero-point terms. A learned potential proposed the structures, r²SCAN+rVV10 converged them, and any other method is a single point on those. This sort of step hasn't been checked against measurements. Where 17 of our saddles' energies from the gas were set against experiments, mostly for small molecules on silicon and metals, r²SCAN+rVV10 was off by 0.38 eV on average (70% of their mean size), and too low in 16. On the same structures the error was 0.30 eV (55%) in rev-vdW-DF2, 0.28 eV (51%) in RPBE. These checks, and any counts of repeated searches, are from calculations in our DFT code, another code. On our DFT code's structures for 81 cases, VASP's barriers and energies differed from that code's by a mean 0.016 eV in r²SCAN+rVV10 (1.4% of their mean size), by 0.009 eV or less in HSE06-D3(BJ) and RPBE (under 1%), and by 0.031 eV in rev-vdW-DF2 (3%). In the 38 quickest of 64 cases that were repeated whole, r²SCAN+rVV10's values differed by a median 0.013 eV (1%). But three of those searches ended with another path or site, and had values up to fourfold, or 1.5 eV, apart. RPBE has no dispersion term, so can put a state that dispersion binds, as it does a large adsorbed molecule, far too high. The methods' agreement is therefore also counted without it. A value “on a cluster” is a hybrid's on the slab, corrected to the named method on a cluster that is cut from it, and so isn't independent of that hybrid's."}], "members": [{"member": "AlN(10-10), with one NH₂ on each top Al and one H on each top N", "note": "Its own record lists a doubt. Its barrier is out of a deeper well, in which a bond has already changed.", "r²SCAN+rVV10": -0.36, "HSE06-D3(BJ)": -0.5, "rev-vdW-DF2": -0.35, "RPBE": -0.27}, {"member": "amorphous Si₂N₂O with 1.7 NH₂, 3.4 OH and 3.4 NH per nm²", "note": "Its own record lists a doubt. It lies at whichever site of one amorphous patch its own search chose, so a difference from another member can be that of their sites.", "r²SCAN+rVV10": 0.0, "HSE06-D3(BJ)": -0.08, "rev-vdW-DF2": -0.02, "RPBE": 0.02}, {"member": "amorphous Si₃N₄ with 4.3 NH₂ and 4.3 NH per nm²", "note": "Its own record lists a doubt. It lies at whichever site of one amorphous patch its own search chose, so a difference from another member can be that of their sites.", "r²SCAN+rVV10": -0.18, "HSE06-D3(BJ)": -0.3, "rev-vdW-DF2": -0.22, "RPBE": -0.15}, {"member": "α-cristobalite SiO₂(101) with 4.9 NH₂ per nm²", "note": "Its own record lists a doubt.", "r²SCAN+rVV10": -0.05, "HSE06-D3(BJ)": -0.12, "rev-vdW-DF2": -0.08, "RPBE": -0.04}], "agreement": {"margin": 0.03, "all methods but RPBE": {"on_each_member's_sign": {"agree": 3, "disagree": 0, "too_close_to_tell": 1}, "on_each_pair's_order": {"agree": 6, "disagree": 0}}, "all methods": {"on_each_member's_sign": {"agree": 3, "disagree": 0, "too_close_to_tell": 1}, "on_each_pair's_order": {"agree": 6, "disagree": 0}}, "HSE06-D3(BJ) against r²SCAN+rVV10": {"on_each_member's_sign": {"agree": 3, "disagree": 0, "too_close_to_tell": 1}, "on_each_pair's_order": {"agree": 6, "disagree": 0}, "mean_difference": -0.103, "mean_absolute_difference_as_percent_of_the_mean_size": 69.5, "mean_absolute_difference_in_changes_between_members_as_percent_of_their_mean_size": 20.7}, "rev-vdW-DF2 against r²SCAN+rVV10": {"on_each_member's_sign": {"agree": 3, "disagree": 0, "too_close_to_tell": 1}, "on_each_pair's_order": {"agree": 6, "disagree": 0}, "mean_difference": -0.02, "mean_absolute_difference_as_percent_of_the_mean_size": 16.9, "mean_absolute_difference_in_changes_between_members_as_percent_of_their_mean_size": 13.2}, "RPBE against r²SCAN+rVV10": {"on_each_member's_sign": {"agree": 3, "disagree": 0, "too_close_to_tell": 1}, "on_each_pair's_order": {"agree": 6, "disagree": 0}, "mean_difference": 0.0375, "mean_absolute_difference_as_percent_of_the_mean_size": 25.4, "mean_absolute_difference_in_changes_between_members_as_percent_of_their_mean_size": 20.7}}}]}